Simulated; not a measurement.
{"material": "amorphous Nb₀.₈Hf₀.₂O₂.₄ on Ge", "family": "amorphous insulators on silicon, germanium and other cubic channels", "design": {"channel": "Ge", "host": "Nb", "guest": "Hf", "share": 0.2, "nitrogen": 0}, "what": "one cell of amorphous Nb₀.₈Hf₀.₂O₂.₄", "formula": "Hf6Nb24O72", "method": "Quenched from the melt with the learned potential PET-MAD, which also gave the vibrations, and relaxed with its cell in r²SCAN (our DFT code). The gap with vibrations is from one snapshot, so its difference from the gap at rest is noisy. A gap is at Γ. It passes over one filled level for every 20 anions, and up to as many empty ones that are spread over fewer than ten atoms. Our DFT code is version 0.2.0, and VASP is version 6.6.1, in our patched build r10. PET-MAD gives forces in two ways, as the gradient of its energy and by a quicker direct prediction, which needn't agree with it. This cell was quenched with the gradient, and the glasses in the method's own check against measurements with the direct forces. The optical permittivity is from r²SCAN in VASP.", "check_against_measurements": {"summary": "This method failed its check, against internal photoemission from one group on 12 channels and photoemission from seven groups on silicon. Between channels, a change in the insulator's conduction edge over the channel's valence edge was 0.68 eV off (root mean square), where 0.5 was allowed and predicting no change gives 0.70. A change of insulator was 0.69 eV off for electrons, against 0.64, and 0.87 for holes, against 0.92. Without silica, both were about twice as far off as predicting no change. Against internal photoemission, the conduction edges of insulators other than silica lay 0.5 eV too low on silicon, on average, and 0.5 eV too high on germanium. Barriers for holes were 0.7 eV too high on average, and Al₂O₃'s and HfO₂'s on silicon 0.9 to 2.3 eV too high. Nine of the alloy channels weren't compared, SiGe among them. The channel's gap, which the barrier for electrons subtracts, is unchecked, as are the density, the permittivity and the bonds.", "properties": {}}, "caveats": ["By our own rule, a cell is partly crystallised if its cations' strongest Bragg peak is over half a perfect crystal's. Glassy ones have 0.15 to 0.4 of it, and some lie between.", "The hybrid's gaps of these glasses can miss those of real films by about 2 eV either way. Silica's is 9.9 eV against a measured 8.9 (Afanas'ev and Stesmans, 2000)."], "quench_ps": 13.8, "partly_crystallised": false, "density_g_cm3": 4.685, "optical_permittivity_zz": 4.186, "gap_ev": {"r2scan": 3.508, "hse06": 4.564, "dielectric_dependent_pbe0": 5.227, "dielectric_dependent_pbe0_with_vibrations": 4.91}, "cations": {"Hf": {"anions_around": 6.5, "median_bond_angstrom": 2.102}, "Nb": {"anions_around": 5.375, "median_bond_angstrom": 1.951}}, "largest_force_left_ev_angstrom": 0.043, "structure_from_learned_potential": {"lattice_angstrom": [[11.693, 0.0, 0.0], [0.0, 11.693, 0.0], [0.0, 0.0, 11.693]], "sites_fractional": [["O", 0.0049, 0.3269, 0.0887], ["Nb", 0.6098, 0.4721, 0.8897], ["Nb", 0.6525, 0.3522, 0.5932], ["Nb", 0.8842, 0.4298, 0.362], ["O", 0.5804, 0.7779, 0.9342], ["O", 0.804, 0.0584, 0.4924], ["O", 0.9432, 0.999, 0.9931], ["Nb", 0.7329, 0.7115, 0.9703], ["Hf", 0.5347, 0.1524, 0.2033], ["O", 0.8357, 0.9464, 0.2745], ["O", 0.5415, 0.2948, 0.5017], ["O", 0.6705, 0.1278, 0.3112], ["Nb", 0.7544, 0.054, 0.6701], ["Nb", 0.3353, 0.365, 0.0988], ["O", 0.3996, 0.1992, 0.0938], ["O", 0.9157, 0.4469, 0.7181], ["O", 0.9216, 0.6939, 0.655], ["O", 0.1612, 0.8663, 0.0487], ["Nb", 0.4157, 0.7101, 0.9102], ["O", 0.8502, 0.1185, 0.1548], ["Nb", 0.3903, 0.9543, 0.3483], ["Hf", 0.2622, 0.7429, 0.1396], ["O", 0.988, 0.8752, 0.4743], ["O", 0.8556, 0.7462, 0.8785], ["O", 0.482, 0.5667, 0.8645], ["O", 0.3028, 0.2459, 0.5199], ["O", 0.1287, 0.0711, 0.5956], ["O", 0.278, 0.6964, 0.45], ["O", 0.1054, 0.9259, 0.8163], ["Nb", 0.8623, 0.2796, 0.1125], ["O", 0.8148, 0.216, 0.9671], ["O", 0.7885, 0.7258, 0.342], ["Nb", 0.783, 0.0583, 0.9915], ["O", 0.4654, 0.9923, 0.1906], ["O", 0.6387, 0.579, 0.0459], ["O", 0.637, 0.9553, 0.6385], ["O", 0.3191, 0.7834, 0.802], ["Nb", 0.8247, 0.1018, 0.3285], ["O", 0.746, 0.5694, 0.8614], ["O", 0.8954, 0.9683, 0.6651], ["O", 0.1116, 0.6455, 0.1133], ["O", 0.3079, 0.1484, 0.7679], ["Nb", 0.2198, 0.1943, 0.641], ["O", 0.615, 0.3895, 0.7529], ["O", 0.4014, 0.8173, 0.0432], ["O", 0.5923, 0.3665, 0.0008], ["Hf", 0.4043, 0.3031, 0.3905], ["O", 0.6951, 0.1995, 0.6631], ["O", 0.2438, 0.9476, 0.4099], ["Hf", 0.9222, 0.598, 0.808], ["O", 0.7326, 0.8917, 0.0341], ["O", 0.9666, 0.492, 0.2428], ["Nb", 0.0965, 0.977, 0.9669], ["O", 0.5535, 0.5789, 0.278], ["O", 0.0084, 0.3888, 0.4667], ["O", 0.8613, 0.2776, 0.2959], ["O", 0.1172, 0.3094, 0.6717], ["O", 0.514, 0.754, 0.6939], ["O", 0.3105, 0.6041, 0.2314], ["Nb", 0.0523, 0.5062, 0.092], ["O", 0.0415, 0.6714, 0.444], ["O", 0.9686, 0.527, 0.9597], ["O", 0.3917, 0.4763, 0.423], ["O", 0.7219, 0.7445, 0.5418], ["O", 0.7493, 0.037, 0.8383], ["Nb", 0.9558, 0.3367, 0.6108], ["Nb", 0.7641, 0.8164, 0.2136], ["Nb", 0.9006, 0.7171, 0.5056], ["O", 0.5419, 0.325, 0.2484], ["O", 0.089, 0.6585, 0.7995], ["O", 0.4514, 0.0319, 0.9421], ["Hf", 0.5453, 0.9196, 0.053], ["O", 0.3035, 0.6433, 0.9911], ["O", 0.1945, 0.4351, 0.0639], ["Nb", 0.1659, 0.7871, 0.7551], ["O", 0.3727, 0.812, 0.2737], ["Nb", 0.6096, 0.462, 0.1684], ["O", 0.8196, 0.7042, 0.1075], ["O", 0.929, 0.1823, 0.6324], ["Nb", 0.5746, 0.8132, 0.5726], ["O", 0.9847, 0.106, 0.3938], ["O", 0.6352, 0.0822, 0.0702], ["Nb", 0.3948, 0.6199, 0.3621], ["O", 0.7613, 0.4007, 0.1217], ["O", 0.8481, 0.5641, 0.4673], ["O", 0.3439, 0.3113, 0.9314], ["O", 0.4235, 0.1317, 0.3422], ["O", 0.5226, 0.6992, 0.4524], ["O", 0.8039, 0.3461, 0.5232], ["Nb", 0.978, 0.031, 0.5355], ["O", 0.481, 0.9184, 0.471], ["O", 0.4455, 0.4731, 0.1103], ["O", 0.611, 0.8255, 0.201], ["Nb", 0.3456, 0.1508, 0.9352], ["Nb", 0.1526, 0.7943, 0.4219], ["Hf", 0.6705, 0.6056, 0.4181], ["O", 0.1945, 0.1048, 0.9805], ["O", 0.726, 0.4714, 0.3158], ["O", 0.6363, 0.506, 0.5502], ["O", 0.1466, 0.7948, 0.2694], ["O", 0.3039, 0.3297, 0.2519], ["O", 0.1657, 0.8113, 0.606]]}, "structure_after_r2scan": {"lattice_angstrom": [[11.709, -0.121, 0.031], [-0.121, 11.718, 0.144], [0.031, 0.144, 11.504]], "sites_fractional": [["O", 0.0145, 0.3293, 0.0985], ["Nb", 0.6085, 0.4706, 0.8897], ["Nb", 0.6417, 0.3437, 0.596], ["Nb", 0.8837, 0.4333, 0.3648], ["O", 0.5906, 0.7834, 0.9299], ["O", 0.7971, 0.0486, 0.4939], ["O", 0.9522, 0.0075, 0.0028], ["Nb", 0.7365, 0.712, 0.9731], ["Hf", 0.5363, 0.1548, 0.1984], ["O", 0.8344, 0.9544, 0.2741], ["O", 0.5288, 0.2901, 0.5047], ["O", 0.669, 0.1328, 0.3118], ["Nb", 0.7492, 0.0491, 0.6693], ["Nb", 0.3386, 0.3707, 0.0878], ["O", 0.4031, 0.2024, 0.0875], ["O", 0.9097, 0.438, 0.7252], ["O", 0.9167, 0.6899, 0.6547], ["O", 0.1722, 0.8762, 0.0527], ["Nb", 0.4247, 0.7185, 0.8946], ["O", 0.8531, 0.1277, 0.1565], ["Nb", 0.3973, 0.9494, 0.3461], ["Hf", 0.2712, 0.744, 0.1305], ["O", 0.9849, 0.8748, 0.4668], ["O", 0.8598, 0.7418, 0.8789], ["O", 0.4882, 0.5695, 0.8661], ["O", 0.2837, 0.2429, 0.5059], ["O", 0.1202, 0.0648, 0.6025], ["O", 0.2768, 0.6891, 0.4517], ["O", 0.0993, 0.9248, 0.8201], ["Nb", 0.8679, 0.2888, 0.1111], ["O", 0.8264, 0.2236, 0.9632], ["O", 0.7841, 0.7345, 0.3512], ["Nb", 0.7936, 0.0652, 0.9942], ["O", 0.4701, 0.9935, 0.1853], ["O", 0.6424, 0.5827, 0.0507], ["O", 0.6336, 0.9427, 0.6495], ["O", 0.3116, 0.7953, 0.7996], ["Nb", 0.8228, 0.1084, 0.331], ["O", 0.7449, 0.5663, 0.8625], ["O", 0.8893, 0.9555, 0.6661], ["O", 0.1177, 0.6509, 0.1], ["O", 0.3131, 0.1569, 0.7576], ["Nb", 0.2117, 0.1916, 0.6379], ["O", 0.6086, 0.3807, 0.7585], ["O", 0.409, 0.8228, 0.03], ["O", 0.5977, 0.3676, 0.0111], ["Hf", 0.3974, 0.298, 0.3845], ["O", 0.6795, 0.188, 0.6623], ["O", 0.2504, 0.941, 0.4083], ["Hf", 0.9204, 0.592, 0.8082], ["O", 0.7397, 0.8966, 0.0361], ["O", 0.9725, 0.497, 0.2465], ["Nb", 0.1035, 0.9836, 0.9686], ["O", 0.5508, 0.58, 0.2817], ["O", 0.0004, 0.3862, 0.4727], ["O", 0.8587, 0.283, 0.2972], ["O", 0.1058, 0.2992, 0.6732], ["O", 0.502, 0.746, 0.7104], ["O", 0.3085, 0.6028, 0.2284], ["Nb", 0.0593, 0.5092, 0.0917], ["O", 0.0371, 0.6711, 0.444], ["O", 0.9644, 0.5234, 0.9658], ["O", 0.3854, 0.4691, 0.4206], ["O", 0.7126, 0.7369, 0.554], ["O", 0.7597, 0.04, 0.8399], ["Nb", 0.9442, 0.3277, 0.6184], ["Nb", 0.764, 0.8239, 0.2148], ["Nb", 0.898, 0.7184, 0.5021], ["O", 0.5412, 0.3256, 0.2501], ["O", 0.0868, 0.6544, 0.8027], ["O", 0.4624, 0.0411, 0.9331], ["Hf", 0.5529, 0.9243, 0.0474], ["O", 0.3126, 0.648, 0.9801], ["O", 0.1998, 0.442, 0.051], ["Nb", 0.1594, 0.788, 0.7571], ["O", 0.3794, 0.8092, 0.2696], ["Nb", 0.6139, 0.4627, 0.1717], ["O", 0.8221, 0.7108, 0.1135], ["O", 0.9116, 0.173, 0.6436], ["Nb", 0.5688, 0.8032, 0.5822], ["O", 0.9775, 0.1164, 0.4033], ["O", 0.6429, 0.0867, 0.0682], ["Nb", 0.3937, 0.6141, 0.3605], ["O", 0.7684, 0.4081, 0.1227], ["O", 0.8437, 0.5637, 0.4678], ["O", 0.3595, 0.3196, 0.9202], ["O", 0.4244, 0.1282, 0.3382], ["O", 0.5161, 0.6919, 0.4617], ["O", 0.7947, 0.3409, 0.5277], ["Nb", 0.9725, 0.021, 0.5391], ["O", 0.4891, 0.9113, 0.4699], ["O", 0.4484, 0.4778, 0.1093], ["O", 0.6113, 0.8283, 0.2003], ["Nb", 0.358, 0.1579, 0.9264], ["Nb", 0.1578, 0.7887, 0.421], ["Hf", 0.6655, 0.6043, 0.4227], ["O", 0.2047, 0.1107, 0.9705], ["O", 0.7234, 0.4749, 0.3159], ["O", 0.6296, 0.4982, 0.5527], ["O", 0.1548, 0.7878, 0.2661], ["O", 0.3022, 0.3263, 0.2413], ["O", 0.1578, 0.8121, 0.6044]]}, "run_times": ["r²SCAN and HSE06 on the channel's crystal in our DFT code (8 atoms): 44 s on 16 vCPUs (Intel Xeon).", "melt and quench of the insulator on the channel with PET-MAD, 10 runs (223 atoms): 582 to 1,349 s each on 16 vCPUs (AMD EPYC, Intel Xeon).", "r²SCAN relaxation of the stack in our DFT code, 10 runs (223 atoms): 328 to 590 s each on 16 vCPUs (AMD EPYC, Intel Xeon).", "melt, quench and vibrations of the glass with PET-MAD, on its energy's gradient, 6 runs (102 atoms): 3,603 to 4,443 s each on 4 vCPUs (AMD EPYC).", "r²SCAN relaxation of the glass in our DFT code, 6 runs (102 atoms): 138 to 469 s each on 16 vCPUs (AMD EPYC, Intel Xeon).", "levels of the glass in our DFT code, once with HSE06 and twice with dielectric-dependent PBE0, 6 runs (102 atoms): 282 to 791 s each on 16 vCPUs (AMD EPYC, Intel Xeon)."]}